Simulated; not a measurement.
{"formula": "LaCo6As4", "space_group": "P-6m2", "property": "orbital make-up of the electronic states", "method": {"name": "r²SCAN, with Löwdin's projections of the states", "program": "our DFT code", "known_error": "In our tests on 61 crystals, our DFT code and VASP agreed within 0.05 eV on a centre and 1 point on a share nine times in ten, but another choice of orbitals often changes a share by 10 to 60% of itself, and typically moves a centre by 0.1 eV, or by 0.3 for an early metal's d and 0.7 for a metal's p."}, "notes": ["Our DFT code projects the states on free atoms' orbitals, made orthogonal by Löwdin's method, and our own script averages over energy, so counts and shares are approximate.", "A shell's centre is the mean energy of the middle 80% of its filled states, over all its element's atoms, and its marks are the means around their 10% and 90% points. Its count includes its share of the bonds, so a formally empty shell has one too.", "Energies are from the Fermi level, and states are counted down to −12 eV, or −17 for La 5d, As 4s and As 4p. A shell may have gaps between its marks, so its centre is a mean and needn't be a level. Weight in a distant band can pull a mark far out, and the centre too.", "Densities of states are of both spins, and are converged to about 5%, except beside narrow peaks and in dips. Those at the Fermi level are averaged over about 0.1 eV, so beside a steep edge they take in its tail.", "The rest of the states lies in shells that aren't named, such as most elements' outer s, or in no orbital, as between the atoms. Most metals' empty p shells aren't projected on, so their neighbours' counts and shares take in part of that weight.", "The d shell of La is wide enough to take in part of the neighbours' states, so its weight in the filled states and at the Fermi level can be too high.", "The f shell of La is empty in the free atom, so its count is mixed in from other states, and its weight in the filled states and at the Fermi level depends much on the projection.", "The remaining notes are on the crystal's structure and ground state.", "r²SCAN puts the magnetic metals Cr, Fe and Co too low in energy beside many of their compounds, so one that has been made can seem unstable, most of all where that element is among its competing phases.", "r²SCAN can give a metal moments that are too large, or that the real one lacks, and can choose the wrong order."], "caution": "The crystal's structure or ground state is in some doubt; see the notes after the results.", "values": {"filled_shells": {"La 5d": {"electrons_per_atom": 2.5, "centre_eV": null, "lower_mark_eV": null, "upper_mark_eV": -0.9}, "La 4f": {"electrons_per_atom": 0.3, "centre_eV": -2.02, "lower_mark_eV": -5.5, "upper_mark_eV": -0.4}, "Co 3d": {"electrons_per_atom": 7.9, "centre_eV": -2.07, "lower_mark_eV": -4.2, "upper_mark_eV": -0.7}, "As 4s": {"electrons_per_atom": 1.6, "centre_eV": -12.13, "lower_mark_eV": -13.5, "upper_mark_eV": -7.6}, "As 4p": {"electrons_per_atom": 3.7, "centre_eV": -4.67, "lower_mark_eV": -7.1, "upper_mark_eV": -1.6}}, "states_at_the_fermi_level_per_eV_per_atom": 0.54, "mean_states_per_eV_per_atom_in_ranges_from_the_fermi_level": {"−1.5 to 0 eV": 1.13, "−0.3 to 0 eV": 0.59, "0 to 0.3 eV": 0.44, "0 to 1.5 eV": 0.62}, "shares_at_the_fermi_level_percent": {"Co 3d": 74, "As 4p": 15, "La 5d": 3, "As 4s": 2, "La 4f": 1, "the rest": 5}, "states_at_the_fermi_level_per_eV_per_atom_of_its_element": {"La 5d": 0.18, "La 4f": 0.068, "Co 3d": 0.73, "As 4s": 0.035, "As 4p": 0.22}}, "structure": {"cell": {"a": 6.824, "c": 3.838}, "sites": [["La", "1a", 0, 0, 0], ["Co", "3j", 0.5375, 0.4625, 0], ["Co", "3k", 0.2086, 0.7914, 0.5], ["As", "1c", "1/3", "2/3", 0], ["As", "3k", 0.8097, 0.1903, 0.5]], "relaxed_in": "r²SCAN", "starting_structure": "a calculated one from the Alexandria database"}, "ground_state": {"method": "r²SCAN", "program": "our DFT code", "energy_above_hull_meV_per_atom": 129, "magnetic_order": "antiferromagnetic"}, "notes_on_the_results": {"notes": ["Part of La 5d lies far down, among the s bands, which pull its lower mark down to −10.4 eV, and can pull its centre too, which comes out at −3.62 eV, so neither is given as a value.", "Within 1.5 eV of the Fermi level the density of states, per eV and atom and averaged over about 0.1 eV, is highest (1.76) at −0.95 eV. It stays above half of that from −2.38 to −0.63 eV, which reaches beyond those 1.5 eV. Within 1.5 eV of the Fermi level it is lowest (0.37) at +0.40 eV.", "The remaining notes are on the crystal's structure and ground state.", "In its magnetic order, a distortion shifts atoms by up to 0.02 Å, which is averaged out in the structure that is given."]}, "run_times": {"this_property": ["Our DFT code, r²SCAN single point with density of states (22 atoms, 135 k-points, 1,020-point k-mesh for the density of states, spin-polarised): 2.9 min on 16 vCPUs (AMD EPYC)."]}}